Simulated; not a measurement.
{"formula": "PbIBr", "space_group": "Pnma", "property": "point defect", "of": {"defect": "La on Pb's site"}, "method": {"name": "r²SCAN+rVV10 supercell at one k-point, searched from several starting structures in PBEsol, corrected for its size, and set against HSE06's band edges", "program": "VASP 6.6.1, with our DFT code for the band edges and the permittivity, and pydefect 0.10.1 for the correction", "known_error": "Twenty donors' levels were 0.15 eV from measured ones on average, but the seven deeper than 0.1 eV were 0.4 off and the worst 1.4; formation energies were 0.5 eV off for Schottky and Frenkel pairs, nearly all in halides, and a like calculation of neutral oxygen vacancies was 0.8 eV off."}, "notes": ["Charges from +1 to −1 were calculated, in a supercell of 48 atoms whose images lie 12.4 Å apart. There, at one mean-value k-point, away from Γ, VASP relaxed ten defect structures with PBEsol, and then, with r²SCAN+rVV10, the best at each charge that the defect held. A relaxation stops, often at its first step in the second functional, once it is predicted to gain under 4 meV more in the first or 8 meV in the second, and that gain is counted. One that runs out of steps may have up to 50 meV left. The size correction (after Kumagai and Oba) uses a static permittivity of 22 to 60 by axis.", "Only the nearest neighbours are listed, so longer bonds may be left out. In such a compound of Pb, HSE06's gap may be too wide as well as too narrow, and the levels' depths err with it. The edges' error also passes into the formation energies of charged states, and of those with a shallow or localised carrier.", "The remaining notes are on the crystal's structure and ground state.", "Without spin–orbit coupling, the gap in r²SCAN+rVV10 of a halide of Tl or Pb is typically about 10% too narrow.", "With spin–orbit coupling a gap in r²SCAN+rVV10 is usually too narrow, so it needn't be nearer the real one than the gap without."], "caution": "Some of these results are doubtful; see the notes after them.", "structure": {"cell": {"a": 8.664, "b": 4.443, "c": 10.485}, "sites": [["Pb", "4c", 0.1639, 0.25, 0.1546], ["I", "4c", 0.0004, 0.25, 0.6708], ["Br", "4c", 0.3428, 0.25, 0.4464]], "relaxed_in": "r²SCAN+rVV10", "starting_structure": "a calculated one from the Materials Project"}, "values": {"host_band_gap_eV": 3.26, "stable_charges": [1, 0], "further_charges_may_be_stable": true, "transition_levels": [{"charges": "+1/0", "above_valence_band_eV": null, "below_conduction_band_eV": null}], "formation_energy_with_fermi_level_at_valence_band_top_eV": {"+1": -1.59, "0": null}, "formation_energy_with_fermi_level_in_mid_gap_eV": 0.04, "growth_for_these_energies": {"favours_the_defect": "most", "chemical_potentials_from_elements_at_0_K_eV": {"La": -4.44, "Pb": 0.0}, "in_equilibrium_with": ["elemental Pb", "solid PbI₂ from the Materials Project", "solid LaBr₃ from the Materials Project"]}, "unpaired_electrons": {"+1": 0, "0": 1}}, "ground_state": {"method": "r²SCAN+rVV10", "program": "our DFT code", "energy_above_hull_meV_per_atom": 0, "magnetic_order": "none"}, "notes_on_the_results": {"notes": ["Aligned by the mean electrostatic potential, HSE06's valence-band top lies 0.30 eV below r²SCAN+rVV10's, and its conduction-band bottom 0.11 eV above r²SCAN+rVV10's, whose gap is 2.84 eV with the supercell's settings. These values leave out spin–orbit coupling, which narrows the ground state's gap by 0.75 eV. Unless it is said below, a deep level stays put while those edges move, so its depth changes by that edge's shift.", "It isn't known whether the defect can turn negative.", "At a charge of +1, it has 4 Br at 3.05 to 3.21 Å and 4 I at 3.29 to 3.42 Å, where Pb had 4 Br at 2.98 to 3.43 Å and 4 I at 3.21 to 3.66 Å. At a charge of 0 the defect has the localised electron. 99% of its orbital is on one La. The La's 4 bonds to Br, of 3.05 to 3.21 Å, lengthen by between 0.08 and 0.14 Å, and its 4 bonds to I, of 3.29 to 3.42 Å, lengthen by between 0.07 and 0.16 Å.", "The following capture's numbers are only for information, and aren't settled, since the energy of one of its two charges isn't. At a charge of 0 the defect can capture a hole from the valence-band top, which frees 2.75 eV. The atoms then move, by 4.9 amu^½ Å in mass-weighted distance, and give 0.58 eV to phonons, so the emission peaks at 2.16 eV. Of that relaxation, 0.22 eV is the correction for the cell's size, mostly for the ions' polarisation beyond it. The motion and its forces are only those within the cell. By the forces that set off that motion, the phonons' mean energy is 14 meV, and so the Huang–Rhys factor is 43. That makes the band 0.21 eV wide at half its height in the cold, and 0.41 eV at 300 K. The two states' parabolas cross 2.0 eV up, which is the classical barrier to capture without light. Any error in HSE06's gap passes into these energies.", "Where La has a partly filled d or f shell, its levels are less sure, since r²SCAN misplaces such a shell. At a charge of −1 the extra electrons spread widely from each of the search's usual starting structures that settled in PBEsol, whose conduction band lies too low. A DX centre isn't ruled out.", "At a charge of 0 the electron settles on La, whose empty 4f levels r²SCAN puts too low, so that charge's energy and levels aren't settled.", "These numbers aren't settled, and are only for information. With the Fermi level at the valence-band top, the formation energy came out at 1.16 eV at a charge of 0. A localised carrier's energy is from an orbital of the distorted cell without it, and moves with its band edge from r²SCAN to HSE06. Counted from the valence-band top, the runs put the level (+1/0) at 2.75 eV.", "Br₂ and I₂ are taken as no richer than at 1000 K and 1 bar, and all else is at 0 K. With the Fermi level less than 1.59 eV above the valence-band top its energy is below zero, so it would form until it had pushed the Fermi level back."]}, "run_times": {"this_property": ["Our DFT code, r²SCAN single point, 2 runs (12 atoms): 7 s (45 k-points) and 16 s (108 k-points) on 4 vCPUs (AMD EPYC).", "Our DFT code, r²SCAN single point with band energies, 3 runs (12 atoms): from 15 s (45 k-points, bands at 64 k-points) to 43 s (72 k-points, bands at 4 k-points) on 4 vCPUs, summing to 81 s.", "Our DFT code, r²SCAN single point with band energies (12 atoms, 45 k-points, bands at 27 k-points): 3 s on one H100 GPU.", "Our DFT code, HSE06 single point with band energies (12 atoms, 45 k-points, bands at 7 k-points): 3.0 min on 16 vCPUs (Intel Xeon).", "Our DFT code, r²SCAN DFPT Γ-point phonons, permittivity and Born charges with their ground state (12 atoms, 45 k-points, 84-point k-mesh for the density and further k-points of its own for the field's response): 6 s on one H100 GPU.", "Our DFT code, r²SCAN DFPT Γ-point phonons with their ground state (12 atoms, 96 k-points): 46 s on 16 vCPUs (AMD EPYC).", "pydefect, finite-size charge corrections, 18 runs: 2 to 3 s each on 4 vCPUs, summing to 39 s.", "Its runs, timed or not, include those on the perfect crystal, and any on an element, but not those behind its hull of competing phases."]}}